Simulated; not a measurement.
{"formula": "CaMg5Bi4", "space_group": "P-3m1", "property": "large polarons", "method": {"name": "r²SCAN+rVV10, by Fröhlich's model and Feynman's solution of it, from the band masses, the Born charges and the vibrations at Γ, with the response to a field in r²SCAN", "program": "dft", "known_error": "In our tests on six simple semiconductors and halides, the electrons' coupling lay within 20% of the value that follows from measurements in five (listed by Devreese, arXiv:cond-mat/0004497) and was half of it in CuCl (whose measured phonon we took from memory), and holes, edges of d or f bands and compounds of Pb, Bi or Po weren't tested."}, "notes": ["Spin–orbit coupling is left out. Where an edge is made of the levels of Bi, other than s levels, it can change that carrier's mass severalfold, and the other values change with the mass.", "Masses are in electron masses, at the polar phonons' energy from each band edge, and α is the Fröhlich coupling. The model leaves out short-range forces, which can trap a carrier whatever its α.", "Here k is in the reciprocal vectors of the cell that is given.", "The remaining notes are on the crystal's structure and ground state.", "Without spin–orbit coupling, the gap in r²SCAN+rVV10 of a compound of Pb, Bi or Po can be far wider than the real one, as it is in PbTe and Bi₂Te₃.", "With spin–orbit coupling a gap in r²SCAN+rVV10 is usually too narrow, so it needn't be nearer the real one than the gap without."], "caution": "Some of these results are doubtful; see the notes after them.", "structure": {"cell": {"a": 4.69, "c": 15.036}, "sites": [["Ca", "1a", 0, 0, 0], ["Mg", "1b", 0, 0, 0.5], ["Mg", "2d", "1/3", "2/3", 0.1919], ["Mg", "2d", "1/3", "2/3", 0.6795], ["Bi", "2d", "1/3", "2/3", 0.3911], ["Bi", "2d", "1/3", "2/3", 0.8766]], "relaxed_in": "r²SCAN+rVV10", "starting_structure": "a calculated one, made by putting other elements into a structure from the Materials Project or the Crystallography Open Database and relaxing it with the learned potential PET-OMat"}, "values": {"electron_frohlich_coupling": 0.471, "electron_polaron_binding_meV": 11, "electron_polaron_mass_m_e": 0.29, "hole_frohlich_coupling": 0.466, "hole_polaron_binding_meV": 11, "hole_polaron_mass_m_e": 0.2, "mean_longitudinal_polar_phonon_meV": 23}, "ground_state": {"method": "r²SCAN+rVV10", "program": "dft", "energy_above_hull_meV_per_atom": 1, "magnetic_order": "none"}, "notes_on_the_results": {"notes": ["ε∞ is 12.52 and ε₀ is 22.8, and 1/ε∞ − 1/ε₀, as a mean over directions, is 0.0359. The longitudinal polar modes that screen most lie between 19 and 29 meV.", "Electrons, at a point near k = (0, 0.44, 0.25): the conductivity mass is 0.27, and α uses ⟨√m⟩² = 0.29. Summed over the polar modes, α is 0.47, and with a mean phonon of 23 meV the length √(ħ/2mω) is 23.8 Å. The polaron is bound by 11.0 meV, and its mass is 0.29. With the band's anisotropy, the coupling adds to the polaron's mass, to first order, as α = 0.55 would in a round band. By direction and band, the masses run from about 0.14 to 0.67 or more, so one mass stands for them only roughly.", "Holes, at Γ: the conductivity mass is 0.17, and α uses ⟨√m⟩² = 0.27. Summed over the polar modes, α is 0.47, and with a mean phonon of 23 meV the length √(ħ/2mω) is 24.9 Å. The polaron is bound by 10.8 meV, and its mass is 0.20. With the band's anisotropy, the coupling adds to the polaron's mass, to first order, as α = 0.79 would in a round band. By direction and band, the masses run from about 0.041 to 0.99 or more, so one mass stands for them only roughly.", "Each band within 0.12 eV of an edge is calculated out to 0.4 Å⁻¹ from it, and interpolated smoothly between the calculated directions. The conductivity mass is from the carriers' mean squared speed in those bands, by Boltzmann's weights. Their kT is set to two fifths of the phonons' energy, so that a parabolic band's current would be carried at that energy.", "For the coupling and the range of masses, a band is taken as a parabola in each direction, which understates α and the polaron's mass where it flattens further out. Where it doesn't reach the phonons' energy, the parabola is fitted where it comes nearest to that, and is rough. In the coupling, a split-off band counts by its Boltzmann factor at 300 K, or is left out if it's over 0.04 eV away and flat in some direction. A polaron's mass is the conductivity mass times the factor that Feynman's whole solution gives for the ellipsoid that best fits its band.", "With so narrow a calculated gap, ε∞ and a light band's mass can be far off, and the polarons' values with them.", "Spin–orbit coupling closes the gap in r²SCAN+rVV10, so these values, which leave it out, may be far off."]}, "run_times": {"this_property": ["r²SCAN+rVV10 finite-difference Γ-point phonons with their ground state (10 atoms, 192 k-points): 2.1 min on 16 vCPUs (Intel Xeon).", "r²SCAN DFPT permittivity and Born charges with their ground state (10 atoms, 192 k-points, 720-point k-mesh for the density and further k-points of its own for the field's response): 2.1 min on 16 vCPUs (AMD EPYC).", "r²SCAN+rVV10 single point with band energies, 2 runs (10 atoms, 98 k-points): 12 s (bands at 56 k-points) and 14 s (bands at 197 k-points) on 16 vCPUs (Intel Xeon).", "r²SCAN+rVV10 single point with band energies (10 atoms, 98 k-points, bands at 1 k-point): 11 s on 4 vCPUs (Intel Xeon).", "Together these used 74 vCPU-minutes."]}}